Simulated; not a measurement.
{"formula": "AgZn2", "space_group": "C2/m", "property": "relaxed structure and formation energy", "method": {"name": "r²SCAN", "program": "dft", "known_error": "On alloys and other crystals with few anions or none in our tests, it missed measured formation enthalpies by 0.05 eV per atom and volumes by 1.5% on average. Its competing phases and elements may have used any of our builds. Put on one zero, their energies agreed within 0.13 meV per atom in nine of ten, but about one magnetic run in fifty ended in another state."}, "notes": ["A learned potential took the relaxation's first steps, and DFT finished it. No distortion of lower symmetry was looked for, except any that an order of spins or orbitals brings, so the crystal may be unstable against one.", "The hull is built from a list of measured and predicted phases of these elements, in the same method. Most of those were relaxed by a learned potential and then loosely by DFT, which in a few left the potential's cell as it was.", "In our tests the cohesive energies of 22 transition metals missed by 0.4 eV per atom on average, and a compound carries its elements' errors in proportion.", "The states at the Fermi level are averaged over about 0.1 eV.", "A label such as Zn1 counts that element's sites, in the structure's order.", "The formation energy is relative to fcc Ag and hcp Zn."], "values": {"formation_energy_eV_per_atom": -0.03, "energy_above_hull_meV_per_atom": 18, "cohesive_energy_eV_per_atom": 1.97, "band_gap_eV": 0.0, "states_at_fermi_level_per_eV_per_atom": 0.23, "unenhanced_sommerfeld_coefficient_mJ_per_K2_per_mol_of_atoms": 0.55, "density_g_per_cm3": 8.74, "volume_Å3_per_atom": 15.11, "magnetic_order": "none", "dimensions_of_bonding": 3, "is_polar": false, "nearest_neighbours_Å": {"Zn–Zn": 2.66, "Ag–Zn": 2.73}, "neighbours": {"Ag": "9 Zn at 2.73 to 2.81 Å and 3 Ag (2 at 2.83 and 1 at 2.85 Å) [anticuboctahedron]", "Zn1": "7 Zn at 2.72 to 2.83 Å and 5 Ag (1 at 2.73, 2 at 2.78 and 2 at 2.81 Å) [anticuboctahedron]", "Zn2": "8 Zn at 2.66 to 2.85 Å and 4 Ag (2 at 2.74 and 2 at 2.78 Å) [anticuboctahedron]"}, "lowest_mixture_of_other_formulas": [{"formula": "Ag6Zn7", "space_group": "R-3m", "share_of_atoms": 0.565, "formation_energy_eV_per_atom": -0.052, "structure_is_from": "Alexandria"}, {"formula": "AgZn5", "space_group": "P-62m", "share_of_atoms": 0.435, "formation_energy_eV_per_atom": -0.032, "structure_is_from": "OQMD"}], "energy_above_that_mixture_meV_per_atom": 13}, "structure": {"cell": {"a": 10.115, "b": 2.829, "c": 6.537, "beta": 104.28}, "sites": [["Ag", "4i", 0.0287, 0, 0.2974], ["Zn", "4i", 0.3057, 0, 0.3622], ["Zn", "4i", 0.3555, 0, 0.9722]], "relaxed_in": "r²SCAN", "before_relaxation": {"source": "a calculated one from the Alexandria database", "space_group": "C2/m", "cell": {"a": 10.292, "b": 2.865, "c": 6.623, "beta": 104.3}, "sites": [["Ag", "4i", 0.0292, 0, 0.298], ["Zn", "4i", 0.3057, 0, 0.3617], ["Zn", "4i", 0.3556, 0, 0.9718]]}}, "notes_on_the_results": {"notes": ["The crystal lies 18 meV per atom above another structure of this formula, one built by analogy with a form of AgBe₂, in space group Fd-3m. That structure has a formation energy of −0.048 eV per atom and 15.0 Å³ per atom, and is listed with 6 atoms in its primitive cell. On its own mesh of k-points, that structure's gap is zero in r²SCAN.", "No lower state came from starting with parallel spins."]}, "run_times": {"relaxation_and_ground_state": ["The learned potential PET-MAD, first guess at the structure, which DFT may not use (6 atoms): 10 s on 4 vCPUs (AMD EPYC).", "r²SCAN single point, 5 runs (6 atoms): from 9 s (120 k-points, spin-polarised) to 16 s (960 k-points) on 4 vCPUs (AMD EPYC), summing to 66 s.", "r²SCAN relaxation, 2 runs (6 atoms, 5 steps): 9 s (480 k-points) and 11 s (960 k-points) on 16 vCPUs (AMD EPYC).", "r²SCAN single point with band energies (6 atoms, 480 k-points, bands at 676 k-points): 10 s on 16 vCPUs (AMD EPYC).", "Together these used 13 vCPU-minutes."]}}